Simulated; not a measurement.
{"formula": "HfTiMnFe", "space_group": "P4mm", "property": "plasma frequency and Fermi velocity", "method": {"name": "r²SCAN", "program": "The DFT code and BoltzTraP2 26.3.1", "known_error": "In our tests on 28 metals, its plasma frequencies missed the measured ones by 13% in the median and were mostly too high, most of all in the magnets Fe and FeSn, at 1.7 and 2.6 times the measured."}, "notes": ["BoltzTraP2 interpolated the bands from 288 irreducible k-points. The sums over the Fermi surface are at 300 K, without spin–orbit coupling. The plasma frequency is Drude's, unscreened. All electrons are taken to have one mean free path λ, which isn't calculated. Correlations that make electrons heavier are left out.", "These are the figures of the magnetic order that is given, and can change much with that order.", "The remaining notes are on the crystal's structure and ground state.", "r²SCAN puts the magnetic metals Cr, Fe and Co too low in energy beside many of their compounds, so one that has been made can seem unstable, most of all where that element is among its competing phases.", "r²SCAN can give a metal moments that are too large, or that the real one lacks, and can choose the wrong order."], "values": {"plasma_frequency_eV": 5.35, "rms_fermi_velocity_1e5_m_per_s": 4.05, "resistivity_times_mean_free_path_1e-16_ohm_m2": 7.97, "lowest_plasma_frequency_eV": 5.08, "highest_plasma_frequency_eV": 5.48, "resistivity_times_mean_free_path_along_best_axis_1e-16_ohm_m2": 7.28, "resistivity_times_mean_free_path_along_worst_axis_1e-16_ohm_m2": 9.84, "spin_polarisation_of_current_percent": 37}, "structure": {"cell": {"a": 3.113, "c": 6.443}, "sites": [["Hf", "1a", 0, 0, 0], ["Ti", "1a", 0, 0, 0.4715], ["Mn", "1b", 0.5, 0.5, 0.7188], ["Fe", "1b", 0.5, 0.5, 0.2562]], "relaxed_in": "r²SCAN", "starting_structure": "a calculated one from the Alexandria database"}, "ground_state": {"method": "r²SCAN", "program": "dft", "energy_above_hull_meV_per_atom": 85, "magnetic_order": "ferrimagnetic"}, "notes_on_the_results": {"notes": ["The plasma frequency is 5.48 eV in the ab plane and 5.08 along c, with a root mean square of 5.35.", "The resistivity times λ is 7.28 × 10⁻¹⁶ Ω m² in the ab plane and 9.84 along c, with a harmonic mean of 7.97.", "The mean plasma frequency is 4.42 eV for the majority spin and 3.01 eV for the minority spin, which add in squares. In these sums the two spins have 0.30 and 0.74 states per eV and atom, with root-mean-square velocities of 6.20 and 2.70 × 10⁵ m/s. With one relaxation time, the current's spin polarisation is 37%, in favour of the majority spin."]}, "run_times": {"this_property": ["r²SCAN single point with band energies (4 atoms, 3,150 k-points, bands at 126 k-points, spin-polarised): 77 s on 4 vCPUs (Intel Xeon).", "r²SCAN single point with band energies, 2 runs (4 atoms, 3,150 k-points, spin-polarised): 19 s (bands at 288 k-points) and 20 s (bands at 320 k-points) on 16 vCPUs (AMD EPYC).", "BoltzTraP2, band interpolation and Boltzmann transport, 2 runs (4 atoms, 10 bands): 17 s (288 irreducible k-points) and 20 s (126 irreducible k-points) on 4 vCPUs (AMD EPYC).", "Together these used 18 vCPU-minutes."]}}